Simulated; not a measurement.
{"material": "Fm-3m ThGe(100) on P4/mbm Nb₃Si₂(100)", "family": "joints between two conductors", "design": {"substrate": "Nb3Si2", "film": "ThGe", "fit": 1}, "method": "One abrupt interface between two stoichiometric slabs in vacuum, at 0 K, with the film strained to the substrate. Indices are on the axes of each space group's standard setting. Each crystal was relaxed beforehand in r²SCAN+rVV10 in VASP. The learned potential PET-MAD ranked its faces and endings, and with D3 chose the arrangement, and but for magnetic metals and some other magnets set the film's thinning and inner displacements and each slab's far face, which DFT holds as they are. r²SCAN+rVV10 in our DFT code (PAW, 480 eV, dipole correction) relaxed up to 6 Å on each side of the interface, and the same atoms of each slab alone, for up to three pairs of endings. The values are those of the pair with the highest work of separation less the cost of its two cuts, which is the potential's less what the bare slabs gain in DFT.", "check_against_measurements": {"summary": "The works were compared with published values for 30 pairs. The 6 pairs of solid elements, whose values rest on estimated surface energies, were 0.27 J/m² off (root mean square), but the 24 of a metal on a carbide, nitride or boride, mostly measured as liquid drops and then raised by 28% (the median by which the solid metals' calculated surface energies exceed their liquids' measured surface tensions), were 1.3 J/m² too high on average, and their differences hardly beat predicting none (1.15 against 1.26 J/m²). The work functions of 41 faces, nearly all of elements, were 0.31 eV off, and 0.11 eV too low on average. Works between other compounds, and the distance, are unchecked. About a fifth of the library was added after this comparison: most of its magnets, ordered alloys and semimetals, every crystal of over 24 atoms, and those with Pr, Nd or a noble gas.", "properties": {"work of separation": {"bar": "missed, with an error in a change of 1.18 J/m², against a bar of 0.45 and 1.44 for predicting no change", "least_change_taken_as_resolved": "1.45 J/m²"}, "contact potential": {"bar": "missed, with an error in a change of 0.41 eV, against a bar of 0.30 and 0.82 for predicting no change", "least_change_taken_as_resolved": "0.45 eV"}}}, "warnings": ["Nothing tests how far the two crystals would react in time, or whether this interface could be grown. Other faces, endings or oxygen contents can give very different values."], "substrate": {"formula": "Nb3Si2", "space_group": "P4/mbm", "lattice_lengths_A": [6.72, 6.72, 3.497], "face": "(100)", "cells_in_the_ending": 1, "outer_planes_before_relaxing": "Nb, NbSi at 1.0 Å, NbSi at 2.4 Å", "on_the_relaxed_bare_face": "each element's outermost atom lies at a depth of 0.0 Å for Nb and 0.5 Å for Si", "bare_work_function_eV": 3.4}, "film": {"formula": "ThGe", "space_group": "Fm-3m", "lattice_lengths_A": [6.074, 6.074, 6.074], "face": "(100)", "cells_in_the_ending": 1, "outer_planes_before_relaxing": "ThGe, ThGe at 3.0 Å", "on_the_relaxed_bare_face": "each element's outermost atom lies at a depth of 0.0 Å for Ge and 0.1 Å for Th", "note": "The lattice lengths are the unstrained crystal's, and the bare levels the strained film's.", "bare_work_function_eV": 3.93}, "fit": "5 cells of ThGe(100) on 4 of Nb₃Si₂(100), with [031] along [01-2], in 94.0 Å² and 120 atoms; the film is strained by +3.0% and −1.1% in the plane and +0.1% along its normal", "values": {"work_of_separation_J_per_m2": 2.69, "shortest_distance_across_A": 2.46, "contact_potential_eV": 0.53}, "standard_errors": {}, "definitions": {"work_of_separation_J_per_m2": "The energy to part the interface into two relaxed slabs, with the film still strained.", "shortest_distance_across_A": "The shortest distance between an atom of the substrate and one of the film.", "contact_potential_eV": "The film's work function less the substrate's, on the bare faces that join."}, "search": ["the learned potential PET-MAD, with D3's dispersion, relaxed 30 placings of 3 pairs of endings, and has a work of separation of 2.87 J/m² for this one", "Nb₃Si₂ ends, before relaxing and in one cell of its face, in Nb, NbSi at 1.0 Å, NbSi at 2.4 Å", "ThGe ends, before relaxing and in one cell of its face, in ThGe, ThGe at 3.0 Å"], "other_endings": ["in the same DFT with Nb₃Si₂ ending in NbSi, Nb at 1.2 Å, NbSi at 2.2 Å, which ranks 0.13 J/m² behind: contact potential −0.41 eV and work of separation 2.70 J/m², with a bare work function of 4.35 eV for Nb₃Si₂ and Ge–Si nearest across (its joined cell's furthest atom, of Ge, moved 0.95 Å)", "in the same DFT with Nb₃Si₂ ending in NbSi, NbSi at 1.5 Å, Nb at 2.5 Å, which ranks 0.49 J/m² behind: contact potential −0.50 eV and work of separation 2.21 J/m², with a bare work function of 4.43 eV for Nb₃Si₂ and Ge–Si nearest across (its joined cell's furthest atom, of Ge, moved 0.57 Å)"], "bonding": "shortest distance across 2.46 Å (Ge–Si, the film's atom first); contacts within 1.17 times their covalent radii and 0.7 Å of both atoms' shortest: Ge–Si 2.1 per nm² at 2.46–2.57 Å, Ge–Nb 11.7 per nm² at 2.58–3.14 Å, Th–Si 2.1 per nm² at 2.87–2.99 Å, Th–Nb 6.4 per nm² at 2.91–3.52 Å", "structure": {"cell_A": [[6.995, 6.72, 0.0], [-6.995, 6.72, 0.0], [0.0, 0.0, 38.4]], "symbols": "Si Nb Nb Si Nb Si Nb Nb Si Nb Si Nb Nb Si Nb Si Nb Nb Si Nb Si Nb Nb Si Nb Si Nb Nb Si Nb Si Nb Nb Si Nb Si Nb Nb Si Nb Si Nb Nb Si Nb Si Nb Nb Si Nb Si Nb Nb Si Nb Si Nb Nb Si Nb Si Nb Nb Si Nb Si Nb Nb Si Nb Si Nb Nb Si Nb Si Nb Nb Si Nb Th Ge Th Ge Th Ge Th Ge Th Ge Th Ge Th Ge Th Ge Th Ge Th Ge Th Ge Th Ge Th Ge Th Ge Th Ge Th Ge Th Ge Th Ge Th Ge Th Ge", "substrate_atoms": 80, "positions_from_the_learned_potential_A": [[-3.5, 9.21, 7.37], [-1.75, 11.02, 7.92], [-1.75, 7.9, 8.82], [3.5, 5.9, 8.94], [3.5, 3.36, 9.93], [-3.5, 7.55, 10.74], [5.25, 5.59, 11.09], [-1.75, 8.91, 12.12], [3.5, 4.21, 12.4], [-3.5, 6.72, 13.26], [-3.5, 9.22, 14.11], [-1.75, 11.23, 14.41], [-1.74, 7.87, 15.45], [3.5, 5.86, 15.78], [3.49, 3.35, 16.63], [-3.48, 7.57, 17.46], [5.2, 5.56, 17.83], [-1.71, 8.96, 18.71], [3.51, 4.08, 19.33], [-3.48, 6.63, 19.91], [0.0, 2.49, 7.37], [1.75, 4.3, 7.92], [-5.25, 7.9, 8.82], [0.0, 5.9, 8.94], [0.0, 3.36, 9.93], [-0.0, 0.83, 10.74], [1.75, 5.59, 11.09], [1.75, 2.19, 12.12], [-0.0, 4.21, 12.4], [0.0, 0.0, 13.26], [-0.0, 2.5, 14.11], [1.75, 4.51, 14.41], [-5.25, 7.86, 15.45], [0.01, 5.87, 15.75], [0.0, 3.35, 16.59], [-0.05, 0.85, 17.43], [1.75, 5.51, 17.76], [1.72, 2.18, 18.69], [-0.03, 4.17, 19.15], [0.02, 0.19, 19.91], [0.0, 9.21, 7.37], [1.75, 11.02, 7.92], [1.75, 7.9, 8.82], [0.0, 12.62, 8.94], [0.0, 10.08, 9.93], [-0.0, 7.55, 10.74], [-5.25, 5.59, 11.09], [1.75, 8.91, 12.12], [-0.0, 10.93, 12.4], [-0.0, 6.72, 13.26], [0.0, 9.22, 14.11], [1.75, 11.23, 14.41], [1.76, 7.86, 15.44], [-0.02, 12.59, 15.77], [0.0, 10.09, 16.65], [0.03, 7.56, 17.43], [-5.23, 5.58, 17.71], [1.74, 8.94, 18.74], [0.08, 11.05, 19.22], [-0.15, 6.72, 19.87], [3.5, 9.21, 7.37], [-1.75, 4.3, 7.92], [5.25, 7.9, 8.82], [-3.5, 5.9, 8.94], [-3.5, 3.36, 9.93], [3.5, 7.55, 10.74], [-1.75, 5.59, 11.09], [-1.75, 2.19, 12.12], [-3.5, 4.21, 12.4], [3.5, 6.72, 13.26], [3.5, 9.22, 14.11], [-1.75, 4.51, 14.41], [5.24, 7.86, 15.45], [-3.49, 5.88, 15.74], [3.49, 10.08, 16.59], [3.48, 7.58, 17.45], [-1.73, 5.57, 17.69], [-1.79, 2.25, 18.74], [-3.48, 4.2, 19.07], [3.43, 6.64, 19.86], [-1.22, 5.65, 30.86], [-2.62, 8.34, 31.03], [-2.61, 8.34, 27.93], [-1.22, 5.65, 27.94], [-1.24, 5.67, 24.94], [-2.62, 8.36, 24.93], [-2.72, 8.5, 21.98], [-1.49, 5.72, 21.86], [2.98, 4.3, 30.86], [1.58, 6.99, 31.03], [1.58, 6.99, 27.93], [2.97, 4.31, 27.94], [2.99, 4.32, 24.94], [1.58, 7.02, 25.03], [1.59, 7.11, 22.21], [2.88, 4.51, 21.71], [4.38, 8.34, 30.86], [-4.02, 4.3, 31.03], [-4.01, 4.31, 27.93], [4.37, 8.34, 27.94], [4.41, 8.33, 24.89], [-4.03, 4.28, 24.88], [-4.17, 4.09, 21.86], [4.71, 8.22, 21.48], [-5.42, 6.99, 30.86], [0.18, 2.96, 31.03], [0.18, 2.96, 27.93], [-5.42, 7.0, 27.94], [-5.42, 6.99, 24.94], [0.18, 2.98, 24.91], [0.18, 3.12, 21.92], [-5.35, 6.98, 21.89], [0.18, 9.68, 30.86], [5.77, 5.65, 31.03], [5.78, 5.65, 27.93], [0.18, 9.68, 27.94], [0.15, 9.68, 24.96], [5.78, 5.65, 24.91], [-1.23, 12.02, 21.95], [0.05, 9.33, 20.97]], "relaxed_positions_A": [[-3.5, 9.21, 7.37], [-1.75, 11.02, 7.92], [-1.75, 7.9, 8.82], [3.5, 5.9, 8.94], [3.5, 3.36, 9.93], [-3.5, 7.55, 10.74], [5.25, 5.59, 11.09], [-1.75, 8.91, 12.12], [3.5, 4.21, 12.4], [-3.5, 6.72, 13.26], [-3.5, 9.22, 14.11], [-1.75, 11.23, 14.41], [-1.74, 7.86, 15.45], [3.5, 5.85, 15.78], [3.49, 3.36, 16.67], [-3.48, 7.58, 17.47], [5.21, 5.57, 17.82], [-1.71, 8.98, 18.72], [3.5, 4.11, 19.4], [-3.51, 6.63, 19.93], [0.0, 2.49, 7.37], [1.75, 4.3, 7.92], [-5.25, 7.9, 8.82], [0.0, 5.9, 8.94], [0.0, 3.36, 9.93], [-0.0, 0.83, 10.74], [1.75, 5.59, 11.09], [1.75, 2.19, 12.12], [0.0, 4.21, 12.4], [0.0, 0.0, 13.26], [0.0, 2.5, 14.11], [1.75, 4.51, 14.41], [-5.25, 7.85, 15.45], [0.01, 5.85, 15.76], [0.01, 3.35, 16.63], [-0.04, 0.85, 17.45], [1.76, 5.53, 17.76], [1.73, 2.19, 18.69], [-0.0, 4.19, 19.21], [0.04, 0.19, 19.95], [0.0, 9.21, 7.37], [1.75, 11.02, 7.92], [1.75, 7.9, 8.82], [0.0, 12.62, 8.94], [0.0, 10.08, 9.93], [-0.0, 7.55, 10.74], [-5.25, 5.59, 11.09], [1.75, 8.91, 12.12], [0.0, 10.93, 12.4], [0.0, 6.72, 13.26], [0.0, 9.22, 14.11], [1.75, 11.23, 14.41], [1.75, 7.86, 15.45], [-0.02, 12.57, 15.78], [0.01, 10.09, 16.68], [0.02, 7.56, 17.45], [-5.22, 5.59, 17.73], [1.73, 8.92, 18.73], [0.08, 11.07, 19.27], [-0.2, 6.72, 19.93], [3.5, 9.21, 7.37], [-1.75, 4.3, 7.92], [5.25, 7.9, 8.82], [-3.5, 5.9, 8.94], [-3.5, 3.36, 9.93], [3.5, 7.55, 10.74], [-1.75, 5.59, 11.09], [-1.75, 2.19, 12.12], [-3.5, 4.21, 12.4], [3.5, 6.72, 13.26], [3.5, 9.22, 14.11], [-1.75, 4.51, 14.41], [5.24, 7.85, 15.44], [-3.49, 5.86, 15.75], [3.5, 10.08, 16.61], [3.49, 7.58, 17.47], [-1.72, 5.58, 17.71], [-1.78, 2.23, 18.74], [-3.45, 4.2, 19.12], [3.4, 6.68, 19.92], [-1.23, 5.66, 30.95], [-2.63, 8.35, 31.12], [-2.63, 8.35, 28.01], [-1.24, 5.66, 28.02], [-1.27, 5.66, 25.01], [-2.63, 8.36, 25.03], [-2.73, 8.52, 22.06], [-1.54, 5.74, 21.97], [2.96, 4.32, 30.95], [1.56, 7.0, 31.12], [1.57, 7.01, 28.01], [2.96, 4.32, 28.02], [2.97, 4.31, 25.02], [1.58, 7.02, 25.13], [1.48, 7.08, 22.28], [2.86, 4.52, 21.85], [4.36, 8.35, 30.95], [-4.03, 4.32, 31.12], [-4.03, 4.32, 28.01], [4.36, 8.35, 28.02], [4.38, 8.34, 24.97], [-4.05, 4.28, 24.96], [-4.14, 4.08, 21.91], [4.68, 8.2, 21.58], [-5.43, 7.0, 30.95], [0.16, 2.97, 31.12], [0.17, 2.97, 28.01], [-5.44, 7.01, 28.02], [-5.43, 7.0, 25.02], [0.16, 2.97, 24.99], [0.13, 3.12, 22.0], [-5.36, 6.99, 21.98], [0.16, 9.69, 30.95], [5.76, 5.66, 31.12], [5.76, 5.66, 28.01], [0.16, 9.7, 28.02], [0.15, 9.7, 25.07], [5.77, 5.66, 24.99], [-1.24, 11.99, 22.0], [0.05, 9.31, 20.98]], "largest_force_eV_per_A": 0.051}, "run_times": ["structure search with the learned potential PET-MAD and D3 (120 atoms): 128 s on 16 vCPUs (AMD EPYC).", "r²SCAN+rVV10 relaxation of a slab in our DFT code, 7 runs (40 to 120 atoms): 45 to 426 s each on 16 vCPUs (AMD EPYC, Intel Xeon).", "r²SCAN+rVV10 single point of a slab in our DFT code, 7 runs (40 to 120 atoms): 72 to 283 s each on 16 vCPUs (AMD EPYC, Intel Xeon)."]}